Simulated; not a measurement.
{"fragment": "Mo(CO)", "formula": "MoCO", "face": "tetragonal MoSi₂(110)", "about": "Part of a network of reactions for the thermal atomic layer deposition of MoSi2 on itself. The slab was cut from the crystal at rev-vdW-DF2's lattice (a = 3.215, c = 7.867 Å), and is 6.8 Å thick, with its lowest 50% of atoms held and Mo and Si outermost. In rev-vdW-DF2 its surface energy is 8% above that of the lowest face that was tried, (112), at chemical potentials midway between those of the film's equilibria with its two neighbouring solids. In rev-vdW-DF2's tests of this slab with Cl, CO and an adatom, a finer k-mesh than the energies' moved an energy of adsorption by up to 0.005 eV (0.2%), a wider cell (where the site was the same) by 0.007 eV (0.3%), and more held layers by 0.04 eV (2.1%), where the percentages are of those energies' mean size. The film is taken to be this form of the crystal, though it may grow in another, or be amorphous.", "method": "Plane-wave PAW DFT. rev-vdW-DF2 made the structures and vibrations, from starts that learned potentials proposed, and r²SCAN+rVV10, optB88-vdW and RPBE are single points on those structures. optB88-vdW is close kin to rev-vdW-DF2, so their agreement shows little, and RPBE has no dispersion, so it binds large fragments too weakly. A star marks what is adsorbed. Each fragment is alone in its cell on a clean face, where a film that grows is crowded and rough. Energies are electronic, with no zero-point energy unless they say so. The slab is Mo28Si56, with its lowest 42 atoms held, in a cell of 1.25 nm² by 22.5 Å, with a dipole correction. Its k-mesh is 2×2 shifted for structures and 3×3 for energies, which are extrapolated from a Gaussian smearing of 0.2 eV. Each energy had a search for lower electronic states. rev-vdW-DF2's also tested for a magnet, and the other methods have spin only where it found one. Free molecules and solids were relaxed in rev-vdW-DF2 too, in cells and meshes of their own, and each method has one cutoff for them and the slab. Atoms count as bonded within 1.22 times the sum of their covalent radii plus 0.1 Å, and hollows of different stacking aren't told apart. Wavenumbers are with the slab held still, so by the reduced mass the stretch of a bond to one of its atoms is too low, by up to about half where that atom is much the lighter.", "search": "The learned potential PET-MAD relaxed 112 starts, which were made by docking it at random sites. It then tried 64 changes to the lowest. Another learned potential relaxed 144 more starts. DFT relaxed 5 of the proposed structures.", "known_errors": ["Against 9 binding energies of H, O and small molecules on Ru, Rh and Ir, derived from measurements, the mean absolute error was 0.33 eV (29% of the mean size) in rev-vdW-DF2, 0.49 (43%) in r²SCAN+rVV10, 0.33 (29%) in optB88-vdW and 0.29 (25%) in RPBE. In rev-vdW-DF2, all of them were too strong. RPBE's error is mostly that of NH₃ and two alkanes, which it binds too weakly or not at all. In rev-vdW-DF2, 7 differences between them of over 0.2 eV (0.61 on average) were 25% off, and 100% had the right sign. So rev-vdW-DF2 missed our pass mark (0.2 eV and 25%, with differences under 50% off and 85% right in sign). Trends between faces are barely tested. No measured case had a halogen, a precursor or a large ligand, or was on Mo or a compound.", "In all 26 whole reactions that were checked against tabulated enthalpies (of metal halides, carbonyls and RuO₄), all four methods put the way from the gaseous precursor to the film too far uphill, by a mean 1.6 to 1.9 eV a molecule (47% to 57% of the mean size). Their spread doesn't show this error, and how it's shared among the steps is unknown.", "A random 75 early fragments were searched again, about three times as hard and from another seed. In rev-vdW-DF2 that found a state over 0.1 eV lower (3% of a mean formation energy) in 6 of them, by at most 0.8 eV. The larger ones among them had had about 50 to 65 starts on PET-MAD, where later ones have 112."], "formation_energy_eV": {"reaction": "Mo(solid) + CH4(g) + H2O(g) → Mo(CO)* + 3 H2(g)", "rev-vdW-DF2": 2.68, "r²SCAN+rVV10": 3.01, "optB88-vdW": 2.49, "RPBE": 3.09, "range": "0.60 eV, 21% of their mean size (0.52 eV without RPBE)", "signs": "agree"}, "in_rev-vdW-DF2": {"bonded": "Mo to 2 Mo and 2 Si; C to 1 Mo", "bonds_to_the_slab_Å": {"Mo1–Si(s)": [2.31, 2.37], "Mo1–Mo(s)": [2.45, 3.28], "C2–Mo(s)": [1.99]}, "own_bonds_Å": {"Mo1–C2": 2.68, "Mo1–O3": 2.31, "C2–O3": 1.22}, "bader_charge_e": -0.57, "bader_charges_e": {"Mo1": 0.13, "C2": 0.48, "O3": -1.19}, "work_function_eV": {"clean": 4.45, "with_it": 4.49}, "d_band_centre_of_the_bonded_atoms_when_clean_eV": -0.11, "largest_move_of_a_slab_atom_Å": 0.71, "wavenumbers_cm-1": "84 134 164 178 239 347 412 448 1573", "poses_and_their_eV_above_it_on_the_structures_mesh": [["Mo to 2 Mo and 2 Si; C to 1 Mo", 0.0], ["Mo to 2 Mo and 2 Si", 0.08]], "structure_Å": "Mo1 0.00 0.00 1.70; C2 -0.64 2.60 1.72; O3 -0.56 1.97 2.76; Si(s) 0.30 1.24 -0.21; Si(s) 1.18 -1.76 0.64; Mo(s) -1.46 -0.92 -0.03; Mo(s) 2.71 0.55 -0.06; Mo(s) -0.70 3.53 -0.04"}, "doubts": ["Some of these results are doubtful; see the notes after them."], "notes_on_the_results": {"doubts": ["In DFT 2 of its 5 starts didn't stay whole, and the lowest of those became Mo* + CO*, so this minimum may be a high and short-lived one, whose energy is no guide to how strongly the face binds it."]}, "run_times": ["a search for a fragment's poses with the learned potential PET-MAD (87 atoms): 750 s on 16 vCPUs (AMD EPYC).", "relaxations with a learned potential, and not DFT (87 atoms): 22 s on one shared H100.", "rev-vdW-DF2 relaxation of a slab, 6 runs (84 to 87 atoms): 23 to 414 s each on 16 vCPUs (AMD EPYC, Intel Xeon).", "rev-vdW-DF2 single point on a slab, with a search for lower electronic states, 4 runs (84 to 87 atoms): 35 to 324 s each on 16 vCPUs (AMD EPYC, Intel Xeon).", "r²SCAN+rVV10 single point on a slab, with a search for lower electronic states, 2 runs (84 to 87 atoms): 251 to 391 s each on 16 vCPUs (Intel Xeon).", "optB88-vdW single point on a slab, with a search for lower electronic states, 2 runs (84 to 87 atoms): 46 to 63 s each on 16 vCPUs (AMD EPYC, Intel Xeon).", "RPBE single point on a slab, with a search for lower electronic states, 2 runs (84 to 87 atoms): 32 to 101 s each on 16 vCPUs (AMD EPYC, Intel Xeon).", "rev-vdW-DF2 force constants of an adsorbate by finite differences in the DFT code (87 atoms): 211 s on 16 vCPUs (AMD EPYC)."]}